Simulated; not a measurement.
{"formula": "Ti2Mn3Fe", "space_group": "P6_3/mmc", "property": "electric field gradients and quadrupole couplings", "method": {"name": "r²SCAN", "program": "dft", "known_error": "In our tests on 74 crystals, none a known magnet or with a U, 83 quadrupole couplings lay typically 10% from the measured ones, but small ones can be far off, and in four salts with nearly degenerate d orbitals Fe's Mössbauer splittings were mostly 1.6 to 3 times too large."}, "notes": ["The gradients are for atoms at rest. Vzz is the tensor's principal value of largest size. A coupling is the size of eQVzz/h, for the isotope's tabulated quadrupole moment Q (Stone, IAEA, INDC(NDS)-0833, 2021).", "The remaining notes are on the crystal's structure and ground state.", "r²SCAN puts the magnetic metals Cr, Fe and Co too low in energy beside many of their compounds, so one that has been made can seem unstable, most of all where that element is among its competing phases.", "r²SCAN can give a metal moments that are too large, or that the real one lacks, and can choose the wrong order."], "caution": "Some of these results are doubtful; see the notes after them.", "values": {"sites": {"Ti": {"Vzz_1e21_V_per_m2": -0.55, "asymmetry": 0.3, "isotope": "49Ti", "quadrupole_coupling_size_MHz": 3.3, "highest_NQR_line_MHz": 0.7}, "Mn": {"Vzz_1e21_V_per_m2": -2.12, "asymmetry": 0.5, "Vzz_axis": "at right angles to c", "isotope": "55Mn", "quadrupole_coupling_size_MHz": 16.9, "highest_NQR_line_MHz": 4.85}, "Fe": {"Vzz_1e21_V_per_m2": -3.25, "asymmetry": 0.33}}}, "structure": {"cell": {"a": 4.832, "c": 7.82}, "sites": [["Ti", "4f", "1/3", "2/3", 0.0657], ["Mn", "6h", 0.8297, 0.6594, 0.25], ["Fe", "2a", 0, 0, 0]], "relaxed_in": "r²SCAN", "starting_structure": "a calculated one from the Open Quantum Materials Database"}, "ground_state": {"method": "r²SCAN", "program": "dft", "energy_above_hull_meV_per_atom": 59, "magnetic_order": "antiferromagnetic"}, "notes_on_the_results": {"notes": ["By Löwdin's projections, Mn's d orbitals hold 5.90 electrons, and dxy + dx²−y² − (dxz + dyz)/2 − dz² is −0.05, with z along the axis of Vzz. These counts move charge from anions to cations, so they compare only between sites with like neighbours, and to about 0.03 electron. A positive imbalance makes Vzz more positive, but uneven p orbitals, which aren't counted, often outweigh it.", "At Ti and Fe, a coarser mesh of k-points may change the gradient by up to a quarter, or by 0.04 × 10²¹ V/m² where it is small.", "The gradients are those of the magnetic state, whose order, uneven filling of the orbitals or slight distortion can give a site a gradient or an asymmetry that the structure's symmetry forbids. Where it makes a site's atoms differ, the largest is given. Vzz runs from −2.12 to +0.99 at Mn. An NQR line leaves out the hyperfine field of that order, which would split it.", "The remaining notes are on the crystal's structure and ground state.", "A non-collinear magnetic order, of which none was calculated, is likely to be lower.", "In its magnetic order, a distortion strains the crystal by up to 0.9% and shifts atoms by up to 0.05 Å, which is averaged out in the structure that is given."]}, "run_times": {"this_property": ["r²SCAN single point with electric field gradients, 2 runs (24 atoms, spin-polarised): 72 s (300 k-points) and 3.0 min (600 k-points) on 16 vCPUs (Intel Xeon).", "r²SCAN single point (24 atoms, 300 k-points, spin-polarised): 5.4 min on 16 vCPUs (Intel Xeon).", "Together these used 2.6 vCPU-hours."]}}